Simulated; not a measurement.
{"formula": "MgCN2", "space_group": "P6_3/mmc", "property": "point defect", "of": {"defect": "interstitial H"}, "method": {"name": "HSE06 supercell at one k-point, with the atoms held where r²SCAN left them after a search in PBEsol, and corrected for its size", "program": "VASP 6.6.1, with our DFT code for the band gap and the permittivities, and pydefect 0.10.1 for the correction", "known_error": "Hydrogen's levels were 0.09 eV from measured ones on average in eight semiconductors, though in wide gaps it came out deep where a shallow state is also seen."}, "notes": ["Charges from +1 to −1 were calculated, in a supercell of 72 atoms whose images lie 9.8 Å apart. There, at one mean-value k-point, away from Γ, VASP relaxed nine defect structures with PBEsol, and then, with r²SCAN, the best at each charge that the defect held. A relaxation stops, often at its first step in the second functional, once it is predicted to gain under 4 meV more in the first or 8 meV in the second, and that gain is counted. One that runs out of steps may have up to 50 meV left. The size correction (after Kumagai and Oba) uses a static permittivity of 6.0 to 12.1 by axis.", "Only its likeliest places were calculated, so a lower one may have been missed. Only the nearest neighbours are listed, so longer bonds may be left out.", "The remaining notes are on the crystal's structure and ground state.", "The gap in r²SCAN is typically 20 to 30% too narrow, by our tests."], "caution": "Some of these results are doubtful; see the notes after them.", "structure": {"cell": {"a": 3.263, "c": 9.421}, "sites": [["Mg", "2a", 0, 0, 0], ["C", "2c", "1/3", "2/3", 0.25], ["N", "4f", "1/3", "2/3", 0.1202]], "relaxed_in": "r²SCAN", "starting_structure": "a calculated one from the Alexandria database"}, "values": {"host_band_gap_eV": 4.97, "stable_charges": [1, -1], "transition_levels": [{"charges": "+1/-1", "above_valence_band_eV": 2.53, "below_conduction_band_eV": 2.44}]}, "ground_state": {"method": "r²SCAN", "program": "our DFT code", "energy_above_hull_meV_per_atom": 0, "magnetic_order": "none"}, "notes_on_the_results": {"notes": ["VASP then ran HSE06 on four of the defect's structures and on the perfect cell, with the atoms held. Those are the states that were stable in r²SCAN or might become so, and the hybrid hasn't tested any other charge. The valence-band top is the perfect cell's highest level, moved by r²SCAN's step from its k-point to the true top, and the gap of 5.0 eV is HSE06's by our DFT code.", "As the Fermi level rises through the gap, the defect's charge goes from +1 to −1. (+1/−1) lies 2.53 eV above the valence-band top and 2.44 eV below the conduction-band bottom. It takes more than one electron at once (negative U), and there the charge 0 lies 0.54 eV higher.", "Counting from the valence-band top, the study from r²SCAN's energies, in the same gap, has (+1/−1) at 2.50 eV.", "At a charge of +1, it has 1 N at 1.04 Å. At a charge of −1, it has 1 C at 1.12 Å.", "HSE06 often makes so wide a gap too narrow, by a few tenths of an eV or, in the widest, by over 2 eV, so levels may lie further from one edge or both than is given, and one just inside the true gap may be missed.", "Another form of this crystal is 1 meV per atom lower, so this one may be unstable to a distortion that this supercell can't hold."]}, "run_times": {"this_property": ["Our DFT code, r²SCAN single point (8 atoms, 147 k-points): 5 s on 4 vCPUs (AMD EPYC).", "Our DFT code, HSE06 single point (8 atoms, 72 k-points): 5 s on 16 vCPUs (Intel Xeon).", "Our DFT code, r²SCAN single point with band energies (8 atoms, 243 k-points, bands at 4 k-points): 3 s on 4 vCPUs (AMD EPYC).", "Our DFT code, r²SCAN DFPT Γ-point phonons, permittivity and Born charges with their ground state (8 atoms, 147 k-points, further k-points of its own for the field's response): 25 s on 4 vCPUs (AMD EPYC).", "pydefect, finite-size charge corrections, 17 runs: 2 to 3 s each on 4 vCPUs (AMD EPYC), summing to 38 s.", "Its runs, timed or not, include those on the perfect crystal, and the semilocal search for the defect's structures."]}}